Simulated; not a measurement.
{"formula": "RbPt(SO4)2", "space_group": "P-1", "property": "effective masses", "method": {"name": "r²SCAN without spin–orbit coupling or phonons, as the bare bands' conductivity masses, averaged over each edge's carriers at 300 K", "program": "The DFT code and BoltzTraP2 26.3.1"}, "notes": ["A carrier's mass is the harmonic mean over directions.", "The distance to the next band is the least at one k-point, among the states within 0.1 eV of the edge.", "Spin–orbit coupling on its heavy atoms can change the masses markedly.", "The moments are held in their order, which a real crystal may have lost at 300 K. Another order, even of nearly the same energy, can halve or double a heavy mass.", "Values are capped at 50 mₑ. A heavier mass is only rough, and the interpolation's noise can make it far too light.", "The remaining notes are on the crystal's structure and ground state.", "With spin–orbit coupling a gap in r²SCAN is usually too narrow, so it needn't be nearer the real one than the gap without.", "The magnetic orders were compared without spin–orbit coupling, which is strong on Pt, and can change which is lowest.", "r²SCAN can choose the wrong magnetic order, or give one to a crystal that really has none."], "caution": "Some of these results are doubtful; see the notes after them.", "structure": {"cell": {"a": 4.185, "b": 5.059, "c": 8.877, "alpha": 78.02, "beta": 89.15, "gamma": 75.52}, "sites": [["Rb", "1a", 0, 0, 0], ["Pt", "1g", 0, 0.5, 0.5], ["S", "2i", 0.4572, 0.6153, 0.7372], ["O", "2i", 0.2111, 0.7301, 0.5975], ["O", "2i", 0.2428, 0.5903, 0.3142], ["O", "2i", 0.3224, 0.4496, 0.8617], ["O", "2i", 0.4498, 0.1474, 0.2295]], "relaxed_in": "r²SCAN", "starting_structure": "a calculated one from the Alexandria database"}, "values": {"electron_mass_mₑ": 8.5, "electron_masses_by_direction_mₑ": {"along a": 2.9, "at 15° from b": "over 50", "at 3° from the normal to the ab plane": "over 50"}, "electron_density_of_states_mass_mₑ": 12, "effective_density_of_conduction_states_at_300_K_per_cm3": 1.1e+21, "distance_to_the_next_conduction_band_of_its_spin_eV": 2.86, "hole_mass_mₑ": 5.0, "hole_masses_by_direction_mₑ": {"at 9° from a": 2.1, "at 15° from the normal to the ac plane": 8.1, "normal to the ab plane": "over 50"}, "hole_density_of_states_mass_mₑ": 6.5, "effective_density_of_valence_states_at_300_K_per_cm3": 4.1e+20, "distance_to_the_next_valence_band_of_its_spin_eV": 0.12}, "ground_state": {"method": "r²SCAN", "program": "dft", "energy_above_hull_meV_per_atom": 7, "magnetic_order": "antiferromagnetic"}, "notes_on_the_results": {"notes": ["Electrons: 2.94 mₑ along a, 110 at 15° from b and 740 at 3° from the normal to the ab plane, with a harmonic mean of 8.55. Their density-of-states mass, with all bands and valleys, is 12.5 mₑ. At the edge's own wavevector, the next band of its spin lies 3.00 eV higher. Among the states within 0.1 eV of the edge, that vertical distance falls to about 2.86 eV.", "Holes: 2.09 mₑ at 9° from a, 8.05 at 15° from the normal to the ac plane and 810 normal to the ab plane, with a harmonic mean of 4.96. Their density-of-states mass, with all bands and valleys, is 6.45 mₑ. At the edge's own wavevector, the next band of its spin lies 0.23 eV lower. Among the states within 0.1 eV of the edge, that vertical distance falls to about 0.12 eV.", "The gap of these bands, 0.52 eV, is well under HSE06's, 1.71, but HSE06 can overstate the gaps of such compounds, so either may be the nearer.", "The real crystal may be a metal, without these band edges.", "The magnetic cell is twice as large as the crystal's primitive cell. That folds the bands, so the next band can be the same one, brought from another wavevector.", "The remaining notes are on the crystal's structure and ground state.", "Without a U, the gap in r²SCAN of a compound with moments on an open d shell can be several times too narrow."], "on_the_method": {"known_error": "We have no test on magnets or on bands as narrow as its electrons' and holes', whose masses depend strongly on the functional, and whose real carriers often hop as small polarons."}}, "run_times": {"this_property": ["r²SCAN single point with band energies, 4 runs (24 atoms, 128 k-points, spin-polarised): from 43 s (bands at 82 k-points) to 2.7 min (bands at 320 k-points) on 16 vCPUs, summing to 6.0 min.", "BoltzTraP2, band interpolation and Boltzmann transport (24 atoms, 10 bands, 350 irreducible k-points): 4 s on 4 vCPUs (AMD EPYC).", "Together these used 97 vCPU-minutes."]}}